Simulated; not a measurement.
{"formula": "K3BeF5", "space_group": "I4/mcm", "property": "effective masses", "method": {"name": "r²SCAN without spin–orbit coupling or phonons, as the bare bands' conductivity masses, averaged over each edge's carriers at 300 K", "program": "The DFT code and BoltzTraP2 26.3.1", "known_error": "We have no test on bands as narrow as its holes', whose masses depend strongly on the functional, and whose real carriers often hop as small polarons, while in our tests the electrons' masses of 12 semiconductors were 8% off HSE06's."}, "notes": ["A carrier's mass is the harmonic mean over directions.", "The distance to the next band is the least at one k-point, among the states within 0.1 eV of the edge.", "The remaining notes are on the crystal's structure and ground state.", "A measured crystal that otherwise matches it is reported with a distortion to a lower symmetry, which the calculated one lacks.", "The gap of a halide in r²SCAN is typically 25 to 35% too narrow, by our tests."], "values": {"electron_mass_mₑ": 0.56, "electron_masses_by_direction_mₑ": {"in the ab plane": 0.57, "along c": 0.55}, "electron_density_of_states_mass_mₑ": 0.56, "effective_density_of_conduction_states_at_300_K_per_cm3": 1e+19, "conduction_bottom_at": "Γ", "distance_to_the_next_conduction_band_eV": 2.66, "hole_mass_mₑ": 6.5, "hole_masses_by_direction_mₑ": {"in the ab plane": 4.9, "along c": 18}, "hole_density_of_states_mass_mₑ": 26, "effective_density_of_valence_states_at_300_K_per_cm3": 3.3e+21, "valence_top_at": "Γ", "distance_to_the_next_valence_band_eV": 0.0}, "structure": {"cell": {"a": 7.08, "c": 10.74}, "sites": [["K", "4a", 0, 0, 0.25], ["K", "8h", 0.1783, 0.6783, 0], ["Be", "4b", 0, 0.5, 0.25], ["F", "4c", 0, 0, 0], ["F", "16l", 0.1249, 0.6249, 0.3355]], "relaxed_in": "r²SCAN", "starting_structure": "a measured one from the Crystallography Open Database"}, "ground_state": {"method": "r²SCAN", "program": "dft", "energy_above_hull_meV_per_atom": 0, "magnetic_order": "none"}, "notes_on_the_results": {"notes": ["Two bands meet at the valence top, to within 5 meV.", "The remaining notes are on the crystal's structure and ground state.", "The crystal's relaxation began in space group P4/ncc with 36 atoms in the primitive cell, and ended within 0.03 Å of the higher symmetry of space group I4/mcm."]}, "run_times": {"this_property": ["r²SCAN single point with band energies, 2 runs (18 atoms, 75 k-points): 8 s (bands at 1 k-point) and 11 s (bands at 27 k-points) on 4 vCPUs (AMD EPYC).", "r²SCAN single point with band energies, 4 runs (18 atoms, 75 k-points): from 13 s (bands at 154 k-points) to 21 s (bands at 257 k-points) on 16 vCPUs (AMD EPYC), summing to 69 s.", "BoltzTraP2, band interpolation and Boltzmann transport (18 atoms, 7 bands, 410 irreducible k-points): 4 s on 4 vCPUs (Intel Xeon).", "Together these used 20 vCPU-minutes."]}}